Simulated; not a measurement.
{"formula": "MgZn3W4O16", "space_group": "P2", "property": "large polarons", "method": {"name": "r²SCAN, by Fröhlich's model and Feynman's solution of it, from the band masses, the Born charges and the vibrations at Γ", "program": "dft", "known_error": "In our tests on six simple semiconductors and halides, the electrons' coupling lay within 20% of the value that follows from measurements in five (listed by Devreese, arXiv:cond-mat/0004497) and was half of it in CuCl (whose measured phonon we took from memory), and holes, edges of d or f bands and compounds of Pb, Bi or Po weren't tested."}, "notes": ["Spin–orbit coupling is left out. Where an edge is made of the levels of W, other than s levels, it can change that carrier's mass severalfold, and the other values change with the mass.", "Masses are in electron masses, at the polar phonons' energy from each band edge, and α is the Fröhlich coupling. The model leaves out short-range forces, which can trap a carrier whatever its α.", "The remaining notes are on the crystal's structure and ground state.", "In a wide-gap oxide of Ti, V, Nb, Ta, Mo or W, the gap in r²SCAN is typically 0 to 15% below the measured edge of absorption, by our tests."], "values": {"electron_frohlich_coupling": 2.87, "electron_polaron_binding_meV": 205, "electron_polaron_mass_m_e": 3.3, "hole_frohlich_coupling": 4.72, "hole_polaron_binding_meV": 340, "hole_polaron_mass_m_e": null, "mean_longitudinal_polar_phonon_meV": 69}, "structure": {"cell": {"a": 6.757, "b": 5.714, "c": 6.815, "beta": 92.84}, "sites": [["Mg", "1a", 0, 0.0008, 0], ["Zn", "1d", 0.5, 0.0108, 0.5], ["Zn", "2e", 0.2513, 0.6512, 0.7499], ["W", "1b", 0, 0.1482, 0.5], ["W", "1c", 0.5, 0.1477, 0], ["W", "2e", 0.2488, 0.5138, 0.2502], ["O", "2e", 0.0456, 0.7092, 0.1969], ["O", "2e", 0.0491, 0.2247, 0.2353], ["O", "2e", 0.2012, 0.4382, 0.5156], ["O", "2e", 0.2047, 0.9552, 0.5519], ["O", "2e", 0.2957, 0.9554, 0.9484], ["O", "2e", 0.2981, 0.4375, 0.985], ["O", "2e", 0.4517, 0.2255, 0.2651], ["O", "2e", 0.4536, 0.7066, 0.3018]], "relaxed_in": "r²SCAN", "starting_structure": "a guess, made by putting other elements into another crystal's structure, and relaxing or resizing it with learned potentials"}, "ground_state": {"method": "r²SCAN", "program": "dft", "energy_above_hull_meV_per_atom": 0, "magnetic_order": "none"}, "notes_on_the_results": {"notes": ["ε∞ is 4.70 and ε₀ is 16.7, and 1/ε∞ − 1/ε₀, as a mean over directions, is 0.152. The longitudinal polar modes that screen most lie between 35 and 111 meV. One mean stands for them only roughly.", "Electrons: the conductivity mass is 1.8, and α uses ⟨√m⟩² = 1.7. Summed over the polar modes, α is 2.87, and with a mean phonon of 69 meV the length √(ħ/2mω) is 5.7 Å. The polaron is bound by 205 meV, and its mass is 3.3. So heavy a carrier, with so short a length, may really be a small polaron, which this model doesn't describe.", "Holes: the conductivity mass is 3.9, and α uses ⟨√m⟩² = 4.4. Summed over the polar modes, α is 4.72, and with a mean phonon of 67 meV the length √(ħ/2mω) is 3.6 Å. The polaron is bound by 340 meV, and its mass is 23. With the band's anisotropy, the coupling adds to the polaron's mass, to first order, as α = 6.65 would in a round band. By direction and band, the masses run from about 1.7 to 22 or more, so one mass stands for them only roughly. The polaron's mass counts as no value, since at so strong a coupling it rises steeply with any error in α, and the carrier may trap itself. Many carriers would lie further from the edge than the band was followed, so the conductivity mass and the polaron's mass are rough. Another valley, 0.06 eV further from the gap, is left out.", "Each band within 0.12 eV of an edge is calculated out to 0.4 Å⁻¹ from it, and interpolated smoothly between the calculated directions. The conductivity mass is from the carriers' mean squared speed in those bands, by Boltzmann's weights. Their kT is set to two fifths of the phonons' energy, so that a parabolic band's current would be carried at that energy.", "For the coupling and the range of masses, a band is taken as a parabola in each direction, which understates α and the polaron's mass where it flattens further out. Where it doesn't reach the phonons' energy, the parabola is fitted where it comes nearest to that, and is rough. In the coupling, a split-off band counts by its Boltzmann factor at 300 K, or is left out if it's over 0.04 eV away and flat in some direction. A polaron's mass is the conductivity mass times the factor that Feynman's whole solution gives for the ellipsoid that best fits its band."]}, "run_times": {"this_property": ["r²SCAN DFPT Γ-point phonons, permittivity and Born charges with their ground state (24 atoms, 36 k-points, further k-points of its own for the field's response): 75 s on 16 vCPUs (AMD EPYC).", "r²SCAN single point with band energies, 2 runs (24 atoms, 36 k-points, bands at 105 k-points): 24 to 30 s each on 16 vCPUs (AMD EPYC).", "r²SCAN single point with band energies, 3 runs (24 atoms, 36 k-points): from 20 s (bands at 1 k-point) to 28 s (bands at 14 k-points) on 4 vCPUs (AMD EPYC), summing to 71 s.", "Together these used 39 vCPU-minutes."]}}